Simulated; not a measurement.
{"formula": "LiCaGaN2", "space_group": "P2_1/c", "property": "Seebeck coefficient against doping and temperature", "of": {"carriers": "holes"}, "method": {"name": "Boltzmann equation at a constant relaxation time, on r²SCAN's bands with spin–orbit coupling", "program": "The DFT code and BoltzTraP2 26.3.1", "known_error": "In our only tests with gaps over 1 eV in r²SCAN, on three oxides and TiCoSb, whose gaps reach 2.2 eV, it fell short of all 14 measured coefficients, typically by a third."}, "notes": ["BoltzTraP2 interpolated the bands from 304 k-points that symmetry leaves distinct, and misses further points near the edges by about 3 meV.", "Each mass is that of one parabolic band with as many holes and the same conductivity or Seebeck coefficient.", "The values without an axis are for grains of all orientations side by side. In so low a symmetry the axes are the conductivity's principal ones, which are found anew at each doping and temperature.", "While one sign of carrier conducts, the coefficient depends on how the relaxation time changes with energy, and not on its length. The second set of values has scattering in proportion to the density of states, which in doped crystals missed measurements by more, nearly always falling short, and sometimes had the wrong sign.", "Doping only moves the Fermi level in the static crystal's bands, which is crude at 10²¹ per cm³. Phonon drag and polarons are left out, and whether the crystal can be so doped or so heated isn't calculated.", "The remaining notes are on the crystal's structure and ground state.", "The gap in r²SCAN is typically 20 to 30% too narrow, by our tests."], "caution": "Some of these results are doubtful; see the notes after them.", "structure": {"cell": {"a": 5.77, "b": 6.909, "c": 5.876, "beta": 90.04}, "sites": [["Li", "4e", 0.1317, 0.105, 0.0895], ["Ca", "4e", 0.4778, 0.1269, 0.7573], ["Ga", "4e", 0.1237, 0.6402, 0.0786], ["N", "4e", 0.2209, 0.1111, 0.4299], ["N", "4e", 0.2392, 0.638, 0.402]], "relaxed_in": "r²SCAN", "starting_structure": "a calculated one from the Materials Project"}, "values": {"net_doping_per_cm3": [1e+18, 1e+19, 1e+20, 1e+21], "seebeck_coefficient_microvolt_per_K": {"300 K": [602, 406, 225, 81], "600 K": [710, 512, 317, 140], "900 K": [762, 564, 367, 178]}, "seebeck_coefficient_with_scattering_by_density_of_states_microvolt_per_K": {"300 K": [486, 294, 141, 48], "600 K": [627, 430, 242, 92], "900 K": [692, 494, 300, 124]}, "seebeck_coefficient_by_axis_microvolt_per_K": {"best conducting": {"300 K": [577, 382, 209, 79], "600 K": [700, 503, 309, 138], "900 K": [758, 560, 363, 177]}, "second": {"300 K": [616, 419, 231, 81], "600 K": [713, 515, 319, 139], "900 K": [762, 564, 366, 176]}, "third": {"300 K": [627, 430, 240, 82], "600 K": [720, 522, 326, 144], "900 K": [768, 570, 372, 182]}}, "conductivity_over_relaxation_time_1e18_per_ohm_m_s": {"300 K": [0.025, 0.25, 2.4, 24], "600 K": [0.024, 0.24, 2.3, 22], "900 K": [0.022, 0.22, 2.2, 21]}, "conductivity_over_relaxation_time_by_axis_1e18_per_ohm_m_s": {"best conducting": {"300 K": [0.033, 0.32, 2.9, 25], "600 K": [0.027, 0.27, 2.6, 24], "900 K": [0.024, 0.24, 2.4, 22]}, "second": {"300 K": [0.023, 0.23, 2.3, 23], "600 K": [0.023, 0.23, 2.3, 22], "900 K": [0.021, 0.21, 2.1, 20]}, "third": {"300 K": [0.019, 0.19, 2.0, 22], "600 K": [0.021, 0.21, 2.1, 21], "900 K": [0.02, 0.2, 2.0, 19]}}, "fermi_level_below_the_valence_band_top_eV": {"300 K": [-0.1, -0.04, 0.03, 0.15], "600 K": [-0.28, -0.16, -0.03, 0.13], "900 K": [-0.48, -0.3, -0.12, 0.09]}, "conductivity_mass_in_electron_masses": {"300 K": [1.1, 1.1, 1.2, 1.2], "600 K": [1.2, 1.2, 1.2, 1.3], "900 K": [1.3, 1.3, 1.3, 1.4]}, "seebeck_mass_in_electron_masses": {"300 K": [2.3, 2.4, 2.6, 2.8], "600 K": [2.7, 2.7, 2.7, 2.8], "900 K": [2.7, 2.7, 2.7, 2.6]}, "highest_power_factor_over_relaxation_time_1e10_W_per_m_K2_s": {"300 K": 17, "600 K": 44, "900 K": 65}, "doping_at_that_power_factor_per_cm3": {"300 K": 5e+20, "600 K": 1e+21, "900 K": 1e+21}, "seebeck_coefficient_at_that_power_factor_microvolt_per_K": {"300 K": 122, "600 K": 143, "900 K": 178}, "gap_of_these_bands_eV": 2.8}, "ground_state": {"method": "r²SCAN", "program": "dft", "energy_above_hull_meV_per_atom": 0, "magnetic_order": "none"}, "notes_on_the_results": {"notes": ["The bands have a gap of 2.80 eV, against a gap of 2.80 eV without spin–orbit coupling.", "Within 0.3 eV of their top, the valence bands have maxima at Γ (one valley), at Γ (one valley, 0.03 eV lower) and at Γ (one valley, 0.05 eV lower).", "The highest power factor is sought among the dopings of 10¹⁷ to 10²¹ per cm³ that give the coefficient the carriers' own sign, and leave the Fermi level within 0.5 eV of the gap. At 900 K it is still rising at one of those limits."]}, "run_times": {"this_property": ["r²SCAN+SOC single point with band energies, 3 runs (20 atoms, 36 k-points): from 24 s (bands at 53 k-points) to 57 s (bands at 155 k-points) on 16 vCPUs (AMD EPYC), summing to 2.1 min.", "BoltzTraP2, band interpolation and Boltzmann transport (20 atoms, 13 bands, 304 irreducible k-points): 7 s on 4 vCPUs (AMD EPYC).", "BoltzTraP2, band interpolation and search for valleys (20 atoms, 13 bands, 304 irreducible k-points): 3 s on 4 vCPUs (AMD EPYC).", "Together these used 34 vCPU-minutes."]}}